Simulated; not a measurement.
{"formula": "NaBeGaCl4", "space_group": "P2_1/m", "property": "spin–orbit splittings at the band edges", "method": {"name": "r²SCAN with spin–orbit coupling", "program": "dft", "known_error": "In our tests on 11 semiconductors with no atom heavier than tellurium, r²SCAN's split-off energies were typically 5% under the measured ones (in Carrier and Wei, arXiv:cond-mat/0403409), while its gaps are usually too narrow, and its spin splittings have had only one test against measurement (Sakano et al., arXiv:1205.3005)."}, "notes": ["The bands, and so the gap, were made self-consistent with spin–orbit coupling, with no atom moved.", "The crystal has an inversion, which with time reversal keeps every level twofold, so no band's spins are split.", "Coordinates of k are in the reciprocal axes of the conventional cell.", "The remaining notes are on the crystal's structure and ground state.", "The gap of a halide in r²SCAN is typically 25 to 35% too narrow, by our tests."], "structure": {"cell": {"a": 6.487, "b": 6.649, "c": 8.107, "beta": 108.09}, "sites": [["Na", "2e", 0.2291, 0.25, 0.0636], ["Be", "2e", 0.7727, 0.25, 0.1872], ["Ga", "2e", 0.2578, 0.25, 0.5989], ["Cl", "2e", 0.5957, 0.25, 0.3501], ["Cl", "2e", 0.5859, 0.25, 0.9337], ["Cl", "4f", 0.0262, 0.5065, 0.77]], "relaxed_in": "r²SCAN", "starting_structure": "a calculated one from the Alexandria database"}, "values": {"r²SCAN_gap_without_the_coupling_eV": 4.53, "r²SCAN_gap_with_the_coupling_eV": 4.52, "valence_top_at": "near k = (0, 0.33, 0.5)", "conduction_bottom_at": "Γ", "valence_spin_splitting_meV": 0, "valence_spin_splitting_coefficient_α_eV_Å": 0, "conduction_spin_splitting_meV": 0, "conduction_spin_splitting_coefficient_α_eV_Å": 0}, "ground_state": {"method": "r²SCAN", "program": "dft", "energy_above_hull_meV_per_atom": 73, "magnetic_order": "none"}, "notes_on_the_results": {"notes": ["Without the coupling, neither edge is a threefold level that lies clear of the other bands, so no split-off energy is given."]}, "run_times": {"this_property": ["r²SCAN+SOC single point with band energies (14 atoms, 30 k-points, with a search for the band edges over many further k-points): 20 s on 16 vCPUs (Intel Xeon)."]}}